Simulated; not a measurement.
{"formula": "Ca12Be17O29", "space_group": "F-43m", "property": "band gap", "method": {"name": "HSE06, without phonons or spin–orbit coupling, but for the values that name the coupling", "program": "dft", "known_error": "In our tests on four oxides of alkali or alkaline-earth metals to which it gave over 4 eV, HSE06 was 1.0 to 1.7 eV narrower than the measured band gap."}, "notes": ["In hindsight, the tests on four oxides probably overstate HSE06's error by about a fifth, since for Li₂O and CaO they set its indirect gap against a measured one that is probably direct. With its direct gaps for those two, HSE06 is about 0.8 to 1.35 eV too narrow."], "structure": {"cell": {"a": 13.969}, "sites": [["Ca", "24f", 0.2065, 0, 0], ["Ca", "24g", 0.504, 0.25, 0.25], ["Be", "4a", 0, 0, 0], ["Be", "16e", 0.1744, 0.1744, 0.1744], ["Be", "16e", 0.3435, 0.3435, 0.3435], ["Be", "16e", 0.6585, 0.6585, 0.6585], ["Be", "16e", 0.8623, 0.8623, 0.8623], ["O", "4c", 0.25, 0.25, 0.25], ["O", "16e", 0.9309, 0.9309, 0.9309], ["O", "48h", 0.1135, 0.1135, 0.2508], ["O", "48h", 0.1142, 0.1142, 0.7493]], "relaxed_in": "r²SCAN", "starting_structure": "a measured one from the Crystallography Open Database"}, "values": {"band_gap_eV": 5.05, "gap_type": "direct", "valence_top_at": "Γ", "conduction_bottom_at": "Γ", "least_direct_gap_eV": 5.05, "band_gap_with_spin_orbit_eV": 5.05}, "ground_state": {"method": "r²SCAN", "program": "dft", "energy_above_hull_meV_per_atom": 21, "band_gap_eV": 4.05, "magnetic_order": "none"}, "notes_on_the_results": {"notes": ["Spin–orbit coupling doesn't change the gap in r²SCAN on this structure, and so is taken not to change HSE06's."]}, "run_times": {"this_property": ["HSE06 single point with band energies (58 atoms, 2×2×2 k-mesh, bands at 1 k-point): 22 s on 16 vCPUs (AMD EPYC).", "r²SCAN+SOC single point with band energies (58 atoms, 16 k-points, with a search for the band edges over many further k-points): 2.1 min on 16 vCPUs (AMD EPYC).", "Together these used 39 vCPU-minutes.", "Of these, the runs added for a study of the band edges with spin–orbit coupling (methods run: r²SCAN+SOC) used 34 vCPU-minutes.", "A calculation may also rest on runs that weren't added for it."]}}